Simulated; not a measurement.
{"formula": "RbNiFeF6", "space_group": "P312", "property": "relaxed structure and formation energy", "method": {"name": "r²SCAN+U (U = 2.4 eV on Ni and 2.5 eV on Fe)", "program": "dft", "known_error": "On oxides and halides with a U in our tests, it missed measured formation enthalpies by 0.03 eV per atom and volumes by 1% on average. Its competing phases and elements may have used any of our builds. Put on one zero, their energies agreed within 0.13 meV per atom in nine of ten, but about one magnetic run in fifty ended in another state."}, "notes": ["A learned potential took the relaxation's first steps, and DFT finished it. No distortion of lower symmetry was looked for, except any that an order of spins or orbitals brings, so the crystal may be unstable against one.", "The hull is built from a list of measured and predicted phases of these elements, in the same method. Most of those were relaxed by a learned potential and then loosely by DFT, which in a few left the potential's cell as it was.", "The energies of the metals with a U, and of O₂, F₂ and Cl₂, each have a shift that is fitted to measured formation enthalpies.", "In our tests on fluorides of Cr and Co, the method favoured the metal's higher valence by about 0.2 eV per metal atom, which bears on the energy above the hull.", "The formation energy is relative to bcc Rb, Ni's fitted energy, Fe's fitted energy and F₂'s fitted energy.", "Our list of phases has no other structure of this formula, so none was compared.", "In our tests on five chlorides and bromides, the gap in r²SCAN with a U was up to 1.5 eV too narrow. We have tested no fluoride, whose gap may be several eV too narrow.", "r²SCAN+U can choose the wrong magnetic order, or give one to a crystal that really has none."], "caution": "Some of these results are doubtful; see the notes after them.", "values": {"formation_energy_eV_per_atom": -2.641, "energy_above_hull_meV_per_atom": 19, "band_gap_eV": 3.43, "gap_is_direct": false, "least_direct_gap_eV": 3.59, "density_g_per_cm3": 3.53, "volume_Å3_per_atom": 16.41, "magnetic_order": "ferrimagnetic", "kind_of_order_is_decided_in_this_method": false, "net_moment_μB_per_formula_unit": 3.0, "dimensions_of_bonding": 3, "is_polar": false, "nearest_neighbours_Å": {"Fe–F": 1.95, "Ni–F": 2.01, "Rb–F": 2.8}, "neighbours": {"Rb": "6 F at 2.80 Å [RbF₆ octahedron, angles 77 to 104°]", "Ni": "6 F at 2.01 Å [NiF₆ octahedron, angles 78 to 97°]", "Fe": "6 F at 1.95 Å [FeF₆ octahedron, angles 81 to 96°]", "F": "1 Fe at 1.95 Å, 1 Ni at 2.01 Å (Fe–F–Ni 101°) and 1 Rb at 2.80 Å"}, "shortest_distances_of_other_pairs_Å": {"Ni–Fe": 3.06}, "lowest_mixture_of_other_formulas": [{"formula": "RbFeF4", "space_group": "Pbcm", "share_of_atoms": 0.667, "formation_energy_eV_per_atom": -2.836, "structure_is_from": "the Materials Project"}, {"formula": "NiF2", "space_group": "P4_2/mnm", "share_of_atoms": 0.333, "formation_energy_eV_per_atom": -2.309, "structure_is_from": "the Materials Project"}], "energy_above_that_mixture_meV_per_atom": 19}, "structure": {"cell": {"a": 5.294, "c": 6.086}, "sites": [["Rb", "1a", 0, 0, 0], ["Ni", "1d", "1/3", "2/3", 0.5], ["Fe", "1f", "2/3", "1/3", 0.5], ["F", "6l", 0.3834, 0.009, 0.6782]], "relaxed_in": "r²SCAN+U (U = 2.4 eV on Ni and 2.5 eV on Fe)", "before_relaxation": {"source": "a calculated one from the Alexandria database", "space_group": "P312", "cell": {"a": 5.36, "c": 6.078}, "sites": [["Rb", "1a", 0, 0, 0], ["Ni", "1d", "1/3", "2/3", 0.5], ["Fe", "1f", "2/3", "1/3", 0.5], ["F", "6l", 0.3857, 0.0099, 0.6811]]}}, "notes_on_the_results": {"notes": ["Through its 6 F, Ni shares edges with 3 Fe. Through its 6 F, Fe shares edges with 3 Ni. That count leaves out Rb.", "The magnetic order is undecided, since the lowest states are too close to rank with confidence.", "Occupations of the d shells' natural orbitals, out of 1 for each spin, with U = 2.5 eV on Fe and 2.4 eV on Ni: Ni, majority 1.00 × 5 and minority 1.00 × 3, 0.10 × 2; Fe, majority 0.99 × 5 and minority 0.20 × 2, 0.08 × 2, 0.07.", "The band gap runs from the top of the valence bands at a point near k = (0.66, −0.33, 0.19) in the majority spin to the bottom of the conduction bands at Γ in the other. The least direct gap within one spin lies at a point near k = (0, 0, 0.1). Here k is in the reciprocal axes of the conventional cell."]}, "run_times": {"relaxation_and_ground_state": ["The learned potential PET-OMat, first guess at the structure, which DFT may not use (9 atoms): 8 s on 4 vCPUs (AMD EPYC).", "r²SCAN+U single point, 13 runs: from 6 s (9 atoms, 4×4×4 k-mesh, light settings) to 28 s (9 atoms, 294 k-points, spin-polarised) on 4 vCPUs, summing to 2.7 min.", "r²SCAN+U single point (18 atoms, 147 k-points, spin-polarised): 27 s on 16 vCPUs (Intel Xeon).", "r²SCAN+U relaxation (9 atoms, 81 k-points, spin-polarised, 5 steps): 27 s on 4 vCPUs (Intel Xeon).", "r²SCAN+U relaxation, 2 runs (spin-polarised, 4 steps): 10 s (9 atoms, 294 k-points) and 19 s (18 atoms, 147 k-points) on 16 vCPUs (AMD EPYC).", "r²SCAN+U single point with band energies (9 atoms, 294 k-points, bands at 69 k-points, spin-polarised): 13 s on 16 vCPUs (AMD EPYC).", "r²SCAN+U single point with band energies (9 atoms, 294 k-points, bands at 21 k-points, spin-polarised): 27 s on 4 vCPUs (Intel Xeon).", "Together these used 33 vCPU-minutes."]}}